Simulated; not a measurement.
{"formula": "YSc2N", "space_group": "R-3m", "property": "Bader charges", "method": {"name": "r²SCAN, with Bader's analysis of the density", "program": "our DFT code", "known_error": "In our tests on over 100 crystals, our DFT code's and VASP's mean charges of an element differed by 0.01 e in the median, and by about 0.3 e at most, in perchlorates, where our DFT code's match a calculation with all the electrons."}, "notes": ["A Bader charge is not an oxidation state: in a salt it's usually smaller, and in an alloy it also counts how the atoms share the space.", "Our own script averages the atoms' charges, and gives any maximum of the density on a bond between two like atoms of a non-metal or metalloid to those atoms.", "Electrons between the atoms, as in an electride, count as an atom's unless the density has a maximum there.", "The remaining notes are on the crystal's structure and ground state.", "r²SCAN can give a metal moments that are too large, or that the real one lacks, and can choose the wrong order."], "values": {"mean_charges_e": {"Y": -0.38, "Sc": 1.27, "N": -2.08}, "mean_basin_volumes_Å3": {"Y": 33.4, "Sc": 14.8, "N": 15.8}, "electrons_outside_the_atoms_per_formula_unit": 0.07}, "structure": {"cell": {"a": 3.287, "c": 25.457}, "sites": [["Y", "3a", 0, 0, 0], ["Sc", "6c", 0, 0, 0.2142], ["N", "3b", 0, 0, 0.5]], "relaxed_in": "r²SCAN", "starting_structure": "a calculated one from the Alexandria database"}, "ground_state": {"method": "r²SCAN", "program": "our DFT code", "energy_above_hull_meV_per_atom": 127, "magnetic_order": "antiferromagnetic"}, "notes_on_the_results": {"notes": ["The density has maxima away from the nuclei, whose 0.07 electrons per formula unit belong to no atom."]}, "run_times": {"this_property": ["Our DFT code, r²SCAN single point with Bader charges (8 atoms, 1,600 k-points, spin-polarised): 52 s on 16 vCPUs (AMD EPYC)."]}}